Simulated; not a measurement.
{"formula": "V6AlSb", "space_group": "Pm-3", "property": "orbital make-up of the electronic states", "method": {"name": "r²SCAN, with Löwdin's projections of the states", "program": "our DFT code", "known_error": "In our tests on 61 crystals, our DFT code and VASP agreed within 0.05 eV on a centre and 1 point on a share nine times in ten, but another choice of orbitals often changes a share by 10 to 60% of itself, and typically moves a centre by 0.1 eV, or by 0.3 for an early metal's d and 0.7 for a metal's p."}, "notes": ["Our DFT code projects the states on free atoms' orbitals, made orthogonal by Löwdin's method, and our own script averages over energy, so counts and shares are approximate.", "A shell's centre is the mean energy of the middle 80% of its filled states, over all its element's atoms, and its marks are the means around their 10% and 90% points. Its count includes its share of the bonds, so a formally empty shell has one too.", "Energies are from the Fermi level, and states are counted down to −17 eV. A shell may have gaps between its marks, so its centre is a mean and needn't be a level. Weight in a distant band can pull a mark far out, and the centre too.", "Densities of states are of both spins, and are converged to about 5%, except beside narrow peaks and in dips. Those at the Fermi level are averaged over about 0.1 eV, so beside a steep edge they take in its tail.", "The rest of the states lies in shells that aren't named, such as most elements' outer s, or in no orbital, as between the atoms. Most metals' empty p shells aren't projected on, so their neighbours' counts and shares take in part of that weight.", "These states are calculated without spin–orbit coupling, which would split Sb 5p."], "caution": "The crystal's structure or ground state is in some doubt; see the notes after the results.", "values": {"filled_shells": {"V 3d": {"electrons_per_atom": 4.0, "centre_eV": -1.38, "lower_mark_eV": -3.5, "upper_mark_eV": -0.3}, "Al 3p": {"electrons_per_atom": 2.6, "centre_eV": -2.49, "lower_mark_eV": -4.8, "upper_mark_eV": -0.9}, "Sb 5s": {"electrons_per_atom": 1.4, "centre_eV": -10.92, "lower_mark_eV": -11.3, "upper_mark_eV": -7.6}, "Sb 5p": {"electrons_per_atom": 3.7, "centre_eV": -4.37, "lower_mark_eV": -5.8, "upper_mark_eV": -1.8}}, "states_at_the_fermi_level_per_eV_per_atom": 1.06, "mean_states_per_eV_per_atom_in_ranges_from_the_fermi_level": {"−1.5 to 0 eV": 1.24, "−0.3 to 0 eV": 1.43, "0 to 0.3 eV": 0.83, "0 to 1.5 eV": 0.7}, "shares_at_the_fermi_level_percent": {"V 3d": 87, "Al 3p": 3, "Sb 5p": 1, "the rest": 8}, "states_at_the_fermi_level_per_eV_per_atom_of_its_element": {"V 3d": 1.23, "Al 3p": 0.24, "Sb 5s": 0.015, "Sb 5p": 0.12}}, "structure": {"cell": {"a": 4.851}, "sites": [["V", "6f", 0.236, 0, 0.5], ["Al", "1a", 0, 0, 0], ["Sb", "1b", 0.5, 0.5, 0.5]], "relaxed_in": "r²SCAN", "starting_structure": "a calculated one from the Materials Project"}, "ground_state": {"method": "r²SCAN", "program": "our DFT code", "energy_above_hull_meV_per_atom": 62, "magnetic_order": "ferromagnetic"}, "notes_on_the_results": {"notes": ["Within 1.5 eV of the Fermi level the density of states, per eV and atom and averaged over about 0.1 eV, is highest (1.78) at −0.30 eV. It stays above half of that from −2.23 to +0.13 eV, which reaches beyond those 1.5 eV. Within 1.5 eV of the Fermi level it is lowest (0.48) at +0.40 eV.", "The remaining notes are on the crystal's structure and ground state.", "DFT often gives a metal weak moments that the real one lacks, so this one's may not be real."]}, "run_times": {"this_property": ["Our DFT code, r²SCAN single point with density of states (8 atoms, 8×8×8 k-mesh, 14×14×14 k-mesh for the density of states, spin-polarised): 22 s on 16 vCPUs (AMD EPYC)."]}}